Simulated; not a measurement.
{"formula": "TlTc(SO4)2", "space_group": "R-3", "property": "refractive index and optical absorption", "method": {"name": "r²SCAN by independent particles, moved to HSE06's gap, without excitons, local fields, phonons or spin–orbit coupling", "program": "dft", "known_error": "We have no test on magnets, and in our tests on 54 other crystals with direct gaps over 1.2 eV, it missed the refractive index measured below the gap by 3% on average."}, "notes": ["Spin–orbit coupling, which is left out, may change the gap and this spectrum.", "The onsets share the error of HSE06's gap. In our one test on a magnet of a 4d or 5d metal HSE06's gap was about 2 eV wider than the measured one, and in 44 magnetic insulators of 3d metals it missed by 0.7 eV on average.", "Coordinates of k are in the reciprocal axes of the conventional cell.", "The remaining notes are on the crystal's structure and ground state.", "r²SCAN can choose the wrong magnetic order, or give one to a crystal that really has none."], "caution": "Some of these results are doubtful; see the notes after them.", "values": {"refractive_index_at_long_wavelengths": 1.81, "electronic_permittivity": 3.27, "refractive_index_at_589_nm": 1.85, "refractive_index_at_589_nm_by_polarisation": {"across c": 1.87, "along c": 1.82}, "birefringence_at_long_wavelengths": 0.029, "birefringence_at_589_nm": 0.063, "abbe_number": null, "onset_of_direct_absorption_at_1_per_μm_eV": 2.43, "onset_above_band_gap_eV": 0.08, "onset_of_direct_absorption_at_10_per_μm_eV": 4.61, "direct_absorption_at_589_nm_per_μm": 0, "efficiency_of_an_ideal_solar_cell_0.5_μm_thick_by_direct_absorption_percent": 8.1}, "structure": {"cell": {"a": 4.825, "c": 25.203}, "sites": [["Tl", "3a", 0, 0, 0], ["Tc", "3b", 0, 0, 0.5], ["S", "6c", 0, 0, 0.2359], ["O", "6c", 0, 0, 0.2936], ["O", "18f", 0.021, 0.3013, 0.2161]], "relaxed_in": "r²SCAN", "starting_structure": "a calculated one from the Alexandria database"}, "ground_state": {"method": "r²SCAN", "program": "dft", "energy_above_hull_meV_per_atom": 21, "magnetic_order": "ferromagnetic", "kind_of_order_is_decided_in_this_method": false}, "notes_on_the_results": {"notes": ["Every transition is moved up by 1.65 eV, which makes the least direct gap 2.37 eV, as in HSE06. The band gap in HSE06 is 2.35 eV, and without phonons nothing is absorbed between the two.", "The transition across r²SCAN's least direct gap, at the zone-boundary point k = (0, 0.5, 1), is forbidden or nearly so: its Kane energy 2|p|²/m is under 0.01 eV. No transition at that point up to 3.0 eV higher has a mean Kane energy of 1 eV.", "Some polarisation reaches 1 per μm at 2.39 eV, but from 2.96 to 4.04 eV none does, and only at 5.07 eV do they all. By axis, it is first reached at 2.41 eV across c and 4.61 eV along c. In between, the strongest absorption falls back to 0.00 per μm, at 3.12 eV.", "Up to 9 eV, the mean ε₂, smoothed by 0.1 eV, has peaks of 0.33 at 2.6 eV, 0.48 at 4.6 eV, 1.4 at 6.2 eV and 4.0 at 8.4 eV.", "The mean index rises by 0.0440 from 656 to 486 nm, for an Abbe number of 19.4, which doesn't count, since the crystal absorbs at or near those wavelengths.", "Sunlight (AM1.5G) offers 8.3 mA/cm² above the band gap of 2.35 eV, of which a film 500 nm thick on a mirror, with no reflection at its front, absorbs 4.3. With only the radiative loss of a perfect absorber with that gap, a film's efficiency would be 8.1%. That is as uncertain as the absorption near the edge.", "The shift exceeds the gap that it corrects, so the strength of the absorption near the edge is uncertain. Where that absorption is strong, the index is uncertain too, even at long wavelengths. In a magnet one shift for all transitions is crude, and those within an ion's own shell, which colour many such crystals, are missing. Its magnetic order, with its orbitals, has less symmetry than the given structure, and so adds to any difference between polarisations. Domains, or warmth, would average that part out. With Tl, spin–orbit coupling could lower the edge by anything from almost nothing to about 1.2 eV, and no value from this spectrum is corrected for that. If p, d or f levels of Tl form a band edge, spin–orbit coupling mixes them, which can brighten a weak or forbidden transition, though not one that parity forbids, and can shrink the spread between polarisations.", "The order of its spins splits polarisations that the given structure makes alike, so the spread of the onsets is unsure, and the birefringence may owe something to that order.", "A weaker band lies below the main absorption, and the onset at 1 per μm may be either's.", "The remaining notes are on the crystal's structure and ground state.", "The magnetic order is undecided, since the lowest states are too close to rank with confidence.", "A distortion to a lower symmetry strains the crystal by up to 0.6% and shifts atoms by up to 0.07 Å, which is averaged out in the structure that is given.", "Without a U, the gap in r²SCAN of a compound with moments on an open d shell can be several times too narrow."]}, "run_times": {"this_property": ["HSE06 single point with band energies (12 atoms, 60 k-points, bands at 7 k-points, spin-polarised): 63 s on 16 vCPUs (Intel Xeon).", "r²SCAN single point with independent-particle optics (12 atoms, 256 k-points, 87 bands, k·p interpolation between the k-points, spin-polarised): 57 s on 16 vCPUs (Intel Xeon).", "r²SCAN single point with independent-particle optics (12 atoms, 256 k-points, 1 k-point for the optics, 21 empty bands, spin-polarised): 53 s on 16 vCPUs (Intel Xeon).", "Together these used 46 vCPU-minutes."]}}